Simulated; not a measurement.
{"formula": "TiMnB3", "space_group": "Cmcm", "property": "altermagnetism and spin splitting", "method": {"name": "r²SCAN", "program": "dft", "known_error": "Its classing of a given order agreed with a second analysis for all 137 antiferromagnets in our tests, so it is as sure as the calculated order and structure."}, "notes": ["The remaining notes are on the crystal's structure and ground state.", "r²SCAN can give a metal moments that are too large, or that the real one lacks, and can choose the wrong order."], "structure": {"cell": {"a": 3.144, "b": 18.06, "c": 2.998}, "sites": [["Ti", "4c", 0, 0.073, 0.25], ["Mn", "4c", 0, 0.7944, 0.25], ["B", "4c", 0, 0.3782, 0.25], ["B", "4c", 0, 0.4755, 0.25], ["B", "4c", 0, 0.6739, 0.25]], "relaxed_in": "r²SCAN", "starting_structure": "a calculated one, made by putting other elements into a structure from the Materials Project or the Crystallography Open Database and relaxing it with the learned potential PET-OMat"}, "values": {"is_altermagnet": false, "largest_spin_moment_within_a_sphere_μB": 2.36}, "ground_state": {"method": "r²SCAN", "program": "dft", "energy_above_hull_meV_per_atom": 26, "magnetic_order": "antiferromagnetic"}, "notes_on_the_results": {"notes": ["In the calculated order, spins are parallel out to 6.97 Å, and opposed in all of the Mn–Mn pairs at 7.58 Å and in none at 7.82 Å. The real crystal's pattern can be another.", "It isn't an altermagnet, since a translation takes one spin's atoms to the other's, which makes the two spins' bands the same at every k-point. None of the orders that were searched is one."]}}